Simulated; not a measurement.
{"material": "amorphous Nd₀.₉Sc₀.₁O₁.₅ on GaN", "family": "amorphous insulators on GaN and silicon carbide", "design": {"channel": "GaN", "host": "Nd", "guest": "Sc", "share": 0.1, "nitrogen": 0}, "what": "one periodic stack of amorphous Nd₀.₉Sc₀.₁O₁.₅ and GaN(0001), with two interfaces", "formula": "Ga120Nd36Sc4H18N120O69", "method": "Quenched from the melt with the learned potential PET-MAD, and partly relaxed in r²SCAN (our DFT code) with the channel's inner planes held. The barriers use this stack's line-up, HSE06 edges for the channel, and dielectric-dependent PBE0 edges for the vibrating glass. The channel is two mirrored halves, whose backs are capped with hydrogen and face each other across a gap.", "check_against_measurements": {"summary": "Barriers for holes were compared with 18 photoemission values from three groups, mostly of simple oxides on GaN. A change of insulator within one group's values was 0.63 eV off, against 1.03 eV for predicting no change, but among the metal oxides alone it was hardly better than predicting no change. Barriers for electrons failed the same check (1.6 eV off, no better than no change), and oxynitrides, the interface's own dipole and the other properties are unchecked.", "properties": {"barrier for holes": {"bar": "missed, with an error in a change of 0.63 eV, where 0.5 was allowed and predicting no change gives 1.03", "least_change_taken_as_resolved": "0.65 eV"}}, "failed": {"barrier for electrons": "an error in a change of 1.63 eV, against a bar of 0.50 and 1.60 for predicting no change"}}, "known_limit": "Against 12 measured cases on GaN and SiC, ten of this method's conduction edges were within about 0.8 eV, as often high as low. MgO's was about 3 eV too low, and that of an oxide of Al and Ti 1.5 eV too high. So a change in the barrier for electrons between insulators was no better than predicting none. Where our DFT code holds a lanthanide's 4f shell in the core, it uses pslibrary's PAW files with an added f projector. That projector was set by agreement with VASP, so a repeat in VASP isn't wholly independent.", "caveats": ["The learned potential treated Nd as La. DFT has Nd with its 4f shell in the core, so the edges leave out any 4f levels.", "By our own rule, a cell is partly crystallised if its cations' strongest Bragg peak is over half a perfect crystal's. Glassy ones have 0.15 to 0.4 of it, and some lie between.", "The hybrid's gaps of these glasses can miss those of real films by about 2 eV either way. Silica's is 9.9 eV against a measured 8.9 (Afanas'ev and Stesmans, 2000), and MgO's barriers on GaN are 2.3 eV for holes and 0.1 for electrons, against a measured 1.2 and 2.8 (Supardan and colleagues, 2019)."], "quench_ps": 13.8, "partly_crystallised": false, "strongest_bragg_peak_of_the_cations": 0.32, "barriers_ev": {"electrons": 1.158, "holes": 0.839}, "r2scan_gap_at_one_k_point_ev": 2.184, "largest_force_left_ev_angstrom": 0.268, "structure_from_learned_potential": {"lattice_angstrom": [[9.567, 5.524, 0.0], [-9.567, 5.524, 0.0], [0.0, 0.0, 49.413]], "sites_fractional": [["Ga", 0.0006, 0.5008, 0.5689], ["Ga", 0.1758, 0.832, 0.5699], ["Ga", 0.9996, 0.9959, 0.5584], ["Ga", 0.1649, 0.332, 0.5667], ["Ga", 0.3437, 0.665, 0.5702], ["Ga", 0.3272, 0.1646, 0.569], ["Ga", 0.4965, 0.4972, 0.5598], ["Ga", 0.6716, 0.836, 0.5674], ["Ga", 0.5075, 0.0004, 0.5689], ["Ga", 0.6635, 0.3316, 0.5695], ["Ga", 0.8355, 0.6639, 0.5691], ["Ga", 0.8378, 0.1686, 0.5695], ["N", 0.1738, 0.6655, 0.5561], ["N", 0.3389, 0.0023, 0.5562], ["N", 0.1653, 0.1655, 0.5532], ["N", 0.3303, 0.4962, 0.5531], ["N", 0.504, 0.833, 0.555], ["N", 0.495, 0.3285, 0.5547], ["N", 0.6675, 0.6649, 0.5551], ["N", 0.8353, 0.0022, 0.5534], ["N", 0.6708, 0.1681, 0.5555], ["N", 0.8318, 0.4983, 0.5553], ["N", 0.0046, 0.8297, 0.5552], ["N", 0.9994, 0.3339, 0.5548], ["Ga", 0.1677, 0.666, 0.5163], ["Ga", 0.3343, 0.9999, 0.5162], ["Ga", 0.1691, 0.169, 0.5138], ["Ga", 0.3312, 0.5003, 0.5139], ["Ga", 0.4994, 0.8332, 0.5156], ["Ga", 0.4999, 0.3305, 0.5146], ["Ga", 0.6688, 0.6684, 0.5146], ["Ga", 0.8315, 0.0013, 0.514], ["Ga", 0.6672, 0.1667, 0.516], ["Ga", 0.8332, 0.4989, 0.5159], ["Ga", 0.0011, 0.8299, 0.5146], ["Ga", 0.9989, 0.3334, 0.5156], ["N", 0.0, 0.5, 0.5023], ["N", 0.1667, 0.8333, 0.5023], ["N", 0.0, 0.0, 0.5023], ["N", 0.1667, 0.3333, 0.5023], ["N", 0.3333, 0.6667, 0.5023], ["N", 0.3333, 0.1667, 0.5023], ["N", 0.5, 0.5, 0.5023], ["N", 0.6667, 0.8333, 0.5023], ["N", 0.5, 0.0, 0.5023], ["N", 0.6667, 0.3333, 0.5023], ["N", 0.8333, 0.6667, 0.5023], ["N", 0.8333, 0.1667, 0.5023], ["Ga", 0.0, 0.5, 0.4627], ["Ga", 0.1667, 0.8333, 0.4627], ["Ga", 0.0, 0.0, 0.4627], ["Ga", 0.1667, 0.3333, 0.4627], ["Ga", 0.3333, 0.6667, 0.4627], ["Ga", 0.3333, 0.1667, 0.4627], ["Ga", 0.5, 0.5, 0.4627], ["Ga", 0.6667, 0.8333, 0.4627], ["Ga", 0.5, 0.0, 0.4627], ["Ga", 0.6667, 0.3333, 0.4627], ["Ga", 0.8333, 0.6667, 0.4627], ["Ga", 0.8333, 0.1667, 0.4627], ["N", 0.1667, 0.6667, 0.4497], ["N", 0.3333, 1.0, 0.4497], ["N", 0.1667, 0.1667, 0.4497], ["N", 0.3333, 0.5, 0.4497], ["N", 0.5, 0.8333, 0.4497], ["N", 0.5, 0.3333, 0.4497], ["N", 0.6667, 0.6667, 0.4497], ["N", 0.8333, 1.0, 0.4497], ["N", 0.6667, 0.1667, 0.4497], ["N", 0.8333, 0.5, 0.4497], ["N", 0.0, 0.8333, 0.4497], ["N", 1.0, 0.3333, 0.4497], ["Ga", 0.1667, 0.6667, 0.4101], ["Ga", 0.3333, 1.0, 0.4101], ["Ga", 0.1667, 0.1667, 0.4101], ["Ga", 0.3333, 0.5, 0.4101], ["Ga", 0.5, 0.8333, 0.4101], ["Ga", 0.5, 0.3333, 0.4101], ["Ga", 0.6667, 0.6667, 0.4101], ["Ga", 0.8333, 1.0, 0.4101], ["Ga", 0.6667, 0.1667, 0.4101], ["Ga", 0.8333, 0.5, 0.4101], ["Ga", 0.0, 0.8333, 0.4101], ["Ga", 1.0, 0.3333, 0.4101], ["N", 0.0, 0.5, 0.3972], ["N", 0.1667, 0.8333, 0.3972], ["N", 0.0, 0.0, 0.3972], ["N", 0.1667, 0.3333, 0.3972], ["N", 0.3333, 0.6667, 0.3972], ["N", 0.3333, 0.1667, 0.3972], ["N", 0.5, 0.5, 0.3972], ["N", 0.6667, 0.8333, 0.3972], ["N", 0.5, 0.0, 0.3972], ["N", 0.6667, 0.3333, 0.3972], ["N", 0.8333, 0.6667, 0.3972], ["N", 0.8333, 0.1667, 0.3972], ["Ga", 0.0, 0.5, 0.3576], ["Ga", 0.1667, 0.8333, 0.3576], ["Ga", 0.0, 0.0, 0.3576], ["Ga", 0.1667, 0.3333, 0.3576], ["Ga", 0.3333, 0.6667, 0.3576], ["Ga", 0.3333, 0.1667, 0.3576], ["Ga", 0.5, 0.5, 0.3576], ["Ga", 0.6667, 0.8333, 0.3576], ["Ga", 0.5, 0.0, 0.3576], ["Ga", 0.6667, 0.3333, 0.3576], ["Ga", 0.8333, 0.6667, 0.3576], ["Ga", 0.8333, 0.1667, 0.3576], ["N", 0.1667, 0.6667, 0.3446], ["N", 0.3333, 1.0, 0.3446], ["N", 0.1667, 0.1667, 0.3446], ["N", 0.3333, 0.5, 0.3446], ["N", 0.5, 0.8333, 0.3446], ["N", 0.5, 0.3333, 0.3446], ["N", 0.6667, 0.6667, 0.3446], ["N", 0.8333, 1.0, 0.3446], ["N", 0.6667, 0.1667, 0.3446], ["N", 0.8333, 0.5, 0.3446], ["N", 0.0, 0.8333, 0.3446], ["N", 1.0, 0.3333, 0.3446], ["H", 0.3333, 1.0, 0.324], ["H", 0.1667, 0.1667, 0.324], ["H", 0.3333, 0.5, 0.324], ["H", 0.5, 0.8333, 0.324], ["H", 0.6667, 0.6667, 0.324], ["H", 0.6667, 0.1667, 0.324], ["H", 0.8333, 0.5, 0.324], ["H", 0.0, 0.8333, 0.324], ["H", 1.0, 0.3333, 0.324], ["Ga", 0.0016, 0.5026, 0.0018], ["Ga", 0.168, 0.8303, 1.0], ["Ga", 0.0069, 0.9924, 0.0015], ["Ga", 0.1497, 0.3184, 0.9995], ["Ga", 0.3324, 0.662, 0.9981], ["Ga", 0.3315, 0.1712, 0.9991], ["Ga", 0.499, 0.5002, 0.9984], ["Ga", 0.6743, 0.8341, 0.9986], ["Ga", 0.4977, 0.9972, 0.9989], ["Ga", 0.6693, 0.3336, 0.9977], ["Ga", 0.8308, 0.6642, 0.0013], ["Ga", 0.8323, 0.1634, 0.0084], ["N", 0.1717, 0.6669, 0.0135], ["N", 0.3335, 0.0022, 0.0118], ["N", 0.165, 0.1638, 0.0139], ["N", 0.3248, 0.4904, 0.0108], ["N", 0.5022, 0.8311, 0.0112], ["N", 0.5035, 0.3347, 0.0117], ["N", 0.6636, 0.6657, 0.013], ["N", 0.8392, 0.999, 0.0134], ["N", 0.6643, 0.1646, 0.0123], ["N", 0.8314, 0.4969, 0.0132], ["N", 0.0006, 0.8252, 0.0146], ["N", 0.9961, 0.3327, 0.0147], ["Ga", 0.1683, 0.6676, 0.0527], ["Ga", 0.3329, 0.0005, 0.0519], ["Ga", 0.1671, 0.1667, 0.0529], ["Ga", 0.3325, 0.499, 0.0515], ["Ga", 0.5001, 0.8326, 0.0516], ["Ga", 0.5006, 0.3339, 0.0517], ["Ga", 0.6658, 0.6662, 0.0524], ["Ga", 0.8339, 0.9973, 0.0536], ["Ga", 0.6639, 0.1669, 0.0531], ["Ga", 0.8326, 0.4994, 0.0526], ["Ga", 0.0004, 0.8317, 0.0533], ["Ga", 0.002, 0.3353, 0.0541], ["N", 0.0, 0.5, 0.0655], ["N", 0.1667, 0.8333, 0.0655], ["N", 0.0, 0.0, 0.0655], ["N", 0.1667, 0.3333, 0.0655], ["N", 0.3333, 0.6667, 0.0655], ["N", 0.3333, 0.1667, 0.0655], ["N", 0.5, 0.5, 0.0655], ["N", 0.6667, 0.8333, 0.0655], ["N", 0.5, 0.0, 0.0655], ["N", 0.6667, 0.3333, 0.0655], ["N", 0.8333, 0.6667, 0.0655], ["N", 0.8333, 0.1667, 0.0655], ["Ga", 0.0, 0.5, 0.1051], ["Ga", 0.1667, 0.8333, 0.1051], ["Ga", 0.0, 0.0, 0.1051], ["Ga", 0.1667, 0.3333, 0.1051], ["Ga", 0.3333, 0.6667, 0.1051], ["Ga", 0.3333, 0.1667, 0.1051], ["Ga", 0.5, 0.5, 0.1051], ["Ga", 0.6667, 0.8333, 0.1051], ["Ga", 0.5, 0.0, 0.1051], ["Ga", 0.6667, 0.3333, 0.1051], ["Ga", 0.8333, 0.6667, 0.1051], ["Ga", 0.8333, 0.1667, 0.1051], ["N", 0.1667, 0.6667, 0.1181], ["N", 0.3333, 1.0, 0.1181], ["N", 0.1667, 0.1667, 0.1181], ["N", 0.3333, 0.5, 0.1181], ["N", 0.5, 0.8333, 0.1181], ["N", 0.5, 0.3333, 0.1181], ["N", 0.6667, 0.6667, 0.1181], ["N", 0.8333, 1.0, 0.1181], ["N", 0.6667, 0.1667, 0.1181], ["N", 0.8333, 0.5, 0.1181], ["N", 0.0, 0.8333, 0.1181], ["N", 1.0, 0.3333, 0.1181], ["Ga", 0.1667, 0.6667, 0.1577], ["Ga", 0.3333, 1.0, 0.1577], ["Ga", 0.1667, 0.1667, 0.1577], ["Ga", 0.3333, 0.5, 0.1577], ["Ga", 0.5, 0.8333, 0.1577], ["Ga", 0.5, 0.3333, 0.1577], ["Ga", 0.6667, 0.6667, 0.1577], ["Ga", 0.8333, 1.0, 0.1577], ["Ga", 0.6667, 0.1667, 0.1577], ["Ga", 0.8333, 0.5, 0.1577], ["Ga", 0.0, 0.8333, 0.1577], ["Ga", 1.0, 0.3333, 0.1577], ["N", 0.0, 0.5, 0.1706], ["N", 0.1667, 0.8333, 0.1706], ["N", 0.0, 0.0, 0.1706], ["N", 0.1667, 0.3333, 0.1706], ["N", 0.3333, 0.6667, 0.1706], ["N", 0.3333, 0.1667, 0.1706], ["N", 0.5, 0.5, 0.1706], ["N", 0.6667, 0.8333, 0.1706], ["N", 0.5, 0.0, 0.1706], ["N", 0.6667, 0.3333, 0.1706], ["N", 0.8333, 0.6667, 0.1706], ["N", 0.8333, 0.1667, 0.1706], ["Ga", 0.0, 0.5, 0.2102], ["Ga", 0.1667, 0.8333, 0.2102], ["Ga", 0.0, 0.0, 0.2102], ["Ga", 0.1667, 0.3333, 0.2102], ["Ga", 0.3333, 0.6667, 0.2102], ["Ga", 0.3333, 0.1667, 0.2102], ["Ga", 0.5, 0.5, 0.2102], ["Ga", 0.6667, 0.8333, 0.2102], ["Ga", 0.5, 0.0, 0.2102], ["Ga", 0.6667, 0.3333, 0.2102], ["Ga", 0.8333, 0.6667, 0.2102], ["Ga", 0.8333, 0.1667, 0.2102], ["N", 0.1667, 0.6667, 0.2232], ["N", 0.3333, 1.0, 0.2232], ["N", 0.1667, 0.1667, 0.2232], ["N", 0.3333, 0.5, 0.2232], ["N", 0.5, 0.8333, 0.2232], ["N", 0.5, 0.3333, 0.2232], ["N", 0.6667, 0.6667, 0.2232], ["N", 0.8333, 1.0, 0.2232], ["N", 0.6667, 0.1667, 0.2232], ["N", 0.8333, 0.5, 0.2232], ["N", 0.0, 0.8333, 0.2232], ["N", 1.0, 0.3333, 0.2232], ["H", 0.3333, 1.0, 0.2438], ["H", 0.1667, 0.1667, 0.2438], ["H", 0.3333, 0.5, 0.2438], ["H", 0.5, 0.8333, 0.2438], ["H", 0.6667, 0.6667, 0.2438], ["H", 0.6667, 0.1667, 0.2438], ["H", 0.8333, 0.5, 0.2438], ["H", 0.0, 0.8333, 0.2438], ["H", 1.0, 0.3333, 0.2438], ["Nd", 0.0052, 0.7172, 0.6385], ["O", 0.1261, 0.2079, 0.9048], ["O", 0.7137, 0.8699, 0.9622], ["O", 0.9874, 0.8803, 0.9081], ["O", 0.6602, 0.8534, 0.8373], ["O", 0.3207, 0.1949, 0.9625], ["O", 0.9483, 0.1167, 0.8575], ["Nd", 0.431, 0.9032, 0.7534], ["Nd", 0.1811, 0.497, 0.6311], ["Nd", 0.7956, 0.5484, 0.6978], ["Nd", 0.3298, 0.5468, 0.7545], ["O", 0.8452, 0.3283, 0.8875], ["Sc", 0.6796, 0.9859, 0.6267], ["O", 0.3389, 0.1706, 0.8481], ["O", 0.7287, 0.1218, 0.6602], ["O", 0.2998, 0.4695, 0.8521], ["O", 0.3835, 0.6308, 0.6043], ["Sc", 0.9951, 0.7851, 0.9442], ["O", 0.066, 0.2615, 0.6586], ["Nd", 0.9254, 0.339, 0.7622], ["Sc", 0.5938, 0.8041, 0.7981], ["O", 0.128, 0.3587, 0.7309], ["O", 0.793, 0.6668, 0.6609], ["O", 0.4054, 0.0584, 0.7284], ["Nd", 0.6378, 0.5084, 0.7777], ["O", 0.5552, 0.4541, 0.8251], ["O", 0.6909, 0.5565, 0.8827], ["Nd", 0.2834, 0.3679, 0.9376], ["O", 0.8365, 0.6761, 0.6057], ["O", 0.0791, 0.2604, 0.9639], ["O", 0.1204, 0.6107, 0.8586], ["O", 0.7094, 0.3454, 0.7771], ["O", 0.6319, 0.322, 0.6054], ["O", 0.1701, 0.8143, 0.9623], ["O", 0.0426, 0.7164, 0.6978], ["O", 0.3363, 0.6631, 0.96], ["O", 0.6881, 0.3347, 0.9599], ["Nd", 0.9435, 0.0496, 0.9362], ["Nd", 0.1442, 0.1609, 0.752], ["Nd", 0.9176, 0.1661, 0.6954], ["O", 0.2939, 0.6017, 0.6712], ["O", 0.822, 0.6637, 0.9642], ["Nd", 0.5488, 0.1459, 0.8036], ["O", 0.5001, 0.5119, 0.9608], ["Nd", 0.1736, 0.9439, 0.7026], ["O", 0.8436, 0.1536, 0.6067], ["O", 0.6674, 0.9864, 0.7158], ["O", 0.2536, 0.8074, 0.9123], ["O", 0.0089, 0.0347, 0.7113], ["Nd", 0.3141, 0.3233, 0.8191], ["Nd", 0.8934, 0.0719, 0.8106], ["O", 0.4022, 0.9683, 0.674], ["Nd", 0.3384, 0.8301, 0.8731], ["Nd", 0.1786, 0.5579, 0.8168], ["O", 0.7203, 0.621, 0.7361], ["Nd", 0.0743, 0.369, 0.8763], ["O", 0.3195, 0.7158, 0.7242], ["O", 0.643, 0.1665, 0.8421], ["O", 0.4589, 0.3002, 0.9123], ["O", 0.4879, 0.0564, 0.8912], ["Nd", 0.3732, 0.0641, 0.9346], ["O", 0.0536, 0.8421, 0.8474], ["O", 0.9867, 0.5122, 0.66], ["Nd", 0.9395, 0.6496, 0.8784], ["O", 0.6287, 0.8225, 0.6529], ["Nd", 0.8727, 0.3349, 0.935], ["O", 0.7582, 0.0726, 0.92], ["Nd", 0.6011, 0.1606, 0.699], ["O", 0.9959, 0.5023, 0.6058], ["O", 0.5143, 0.7906, 0.8881], ["O", 0.1376, 0.4711, 0.9174], ["Sc", 0.1646, 0.6391, 0.9401], ["O", 0.3857, 0.3704, 0.771], ["Nd", 0.1068, 0.8827, 0.7977], ["O", 0.1398, 0.9711, 0.6538], ["O", 0.1905, 0.8331, 0.6068], ["O", 0.1012, 0.9329, 0.7535], ["O", 0.2754, 0.1451, 0.6047], ["O", 0.0226, 0.9568, 0.9657], ["Nd", 0.7836, 0.8663, 0.742], ["O", 0.6293, 0.0009, 0.7886], ["Nd", 0.1088, 0.0444, 0.8712], ["Nd", 0.6391, 0.6542, 0.6291], ["O", 0.404, 0.6243, 0.8025], ["O", 0.9207, 0.1148, 0.7627], ["O", 0.3294, 0.9263, 0.7955], ["O", 0.779, 0.8123, 0.7883], ["O", 0.5017, 0.0047, 0.9615], ["Nd", 0.7939, 0.3324, 0.6348], ["O", 0.1173, 0.0949, 0.8018], ["O", 0.8613, 0.344, 0.7158], ["O", 0.5258, 0.9934, 0.6063], ["O", 0.6517, 0.3458, 0.6728], ["O", 0.7186, 0.8558, 0.6031], ["Nd", 0.5536, 0.6336, 0.8586], ["O", 0.1613, 0.3191, 0.6032], ["O", 0.0187, 0.4976, 0.9655], ["O", 0.5469, 0.7548, 0.7566], ["Nd", 0.5528, 0.2853, 0.8717], ["Nd", 0.5399, 0.8477, 0.9369], ["Nd", 0.7105, 0.0569, 0.8744], ["O", 0.0339, 0.3242, 0.809], ["Nd", 0.6616, 0.5, 0.9346], ["O", 0.1252, 0.5571, 0.7713], ["Nd", 0.1129, 0.5447, 0.7009], ["Nd", 0.3611, 0.0326, 0.6307], ["O", 0.9482, 0.6006, 0.9222], ["Nd", 0.4788, 0.8121, 0.685], ["Nd", 0.0699, 0.1201, 0.6276]]}, "structure_after_r2scan": {"lattice_angstrom": [[9.567, 5.524, 0.0], [-9.567, 5.524, 0.0], [0.0, 0.0, 49.413]], "sites_fractional": [["Ga", 0.9982, 0.5004, 0.5692], ["Ga", 0.1721, 0.8318, 0.5707], ["Ga", 0.0004, 0.9984, 0.5597], ["Ga", 0.1668, 0.3384, 0.5674], ["Ga", 0.3454, 0.668, 0.5709], ["Ga", 0.3253, 0.1689, 0.5691], ["Ga", 0.4979, 0.4995, 0.5608], ["Ga", 0.6707, 0.8397, 0.5679], ["Ga", 0.5063, 0.0028, 0.5691], ["Ga", 0.6618, 0.3306, 0.5697], ["Ga", 0.8323, 0.6644, 0.5708], ["Ga", 0.8401, 0.1705, 0.5701], ["N", 0.1732, 0.6669, 0.5568], ["N", 0.3359, 0.0037, 0.5567], ["N", 0.1638, 0.1699, 0.5534], ["N", 0.3329, 0.5007, 0.5535], ["N", 0.5031, 0.8357, 0.5551], ["N", 0.4949, 0.3305, 0.5547], ["N", 0.6678, 0.6687, 0.5555], ["N", 0.8358, 0.0034, 0.5538], ["N", 0.6721, 0.1687, 0.5557], ["N", 0.8298, 0.5, 0.5557], ["N", 0.0023, 0.8302, 0.5559], ["N", 0.9996, 0.3356, 0.5548], ["Ga", 0.1679, 0.6663, 0.5168], ["Ga", 0.3339, 0.0, 0.5166], ["Ga", 0.1684, 0.1693, 0.5142], ["Ga", 0.3315, 0.5007, 0.5144], ["Ga", 0.4992, 0.8334, 0.5159], ["Ga", 0.4998, 0.3311, 0.5149], ["Ga", 0.6689, 0.6687, 0.5151], ["Ga", 0.8318, 0.0015, 0.5144], ["Ga", 0.6677, 0.1668, 0.5163], ["Ga", 0.8329, 0.4994, 0.5163], ["Ga", 0.0007, 0.8301, 0.5153], ["Ga", 0.9989, 0.3335, 0.5158], ["N", 0.0, 0.5, 0.5023], ["N", 0.1667, 0.8333, 0.5023], ["N", 0.0, 0.0, 0.5023], ["N", 0.1667, 0.3333, 0.5023], ["N", 0.3333, 0.6667, 0.5023], ["N", 0.3333, 0.1667, 0.5023], ["N", 0.5, 0.5, 0.5023], ["N", 0.6667, 0.8333, 0.5023], ["N", 0.5, 0.0, 0.5023], ["N", 0.6667, 0.3333, 0.5023], ["N", 0.8333, 0.6667, 0.5023], ["N", 0.8333, 0.1667, 0.5023], ["Ga", 0.0, 0.5, 0.4627], ["Ga", 0.1667, 0.8333, 0.4627], ["Ga", 0.0, 0.0, 0.4627], ["Ga", 0.1667, 0.3333, 0.4627], ["Ga", 0.3333, 0.6667, 0.4627], ["Ga", 0.3333, 0.1667, 0.4627], ["Ga", 0.5, 0.5, 0.4627], ["Ga", 0.6667, 0.8333, 0.4627], ["Ga", 0.5, 0.0, 0.4627], ["Ga", 0.6667, 0.3333, 0.4627], ["Ga", 0.8333, 0.6667, 0.4627], ["Ga", 0.8333, 0.1667, 0.4627], ["N", 0.1667, 0.6667, 0.4497], ["N", 0.3333, 1.0, 0.4497], ["N", 0.1667, 0.1667, 0.4497], ["N", 0.3333, 0.5, 0.4497], ["N", 0.5, 0.8333, 0.4497], ["N", 0.5, 0.3333, 0.4497], ["N", 0.6667, 0.6667, 0.4497], ["N", 0.8333, 1.0, 0.4497], ["N", 0.6667, 0.1667, 0.4497], ["N", 0.8333, 0.5, 0.4497], ["N", 0.0, 0.8333, 0.4497], ["N", 1.0, 0.3333, 0.4497], ["Ga", 0.1667, 0.6667, 0.4101], ["Ga", 0.3333, 1.0, 0.4101], ["Ga", 0.1667, 0.1667, 0.4101], ["Ga", 0.3333, 0.5, 0.4101], ["Ga", 0.5, 0.8333, 0.4101], ["Ga", 0.5, 0.3333, 0.4101], ["Ga", 0.6667, 0.6667, 0.4101], ["Ga", 0.8333, 1.0, 0.4101], ["Ga", 0.6667, 0.1667, 0.4101], ["Ga", 0.8333, 0.5, 0.4101], ["Ga", 0.0, 0.8333, 0.4101], ["Ga", 1.0, 0.3333, 0.4101], ["N", 0.0, 0.5, 0.3972], ["N", 0.1667, 0.8333, 0.3972], ["N", 0.0, 0.0, 0.3972], ["N", 0.1667, 0.3333, 0.3972], ["N", 0.3333, 0.6667, 0.3972], ["N", 0.3333, 0.1667, 0.3972], ["N", 0.5, 0.5, 0.3972], ["N", 0.6667, 0.8333, 0.3972], ["N", 0.5, 0.0, 0.3972], ["N", 0.6667, 0.3333, 0.3972], ["N", 0.8333, 0.6667, 0.3972], ["N", 0.8333, 0.1667, 0.3972], ["Ga", 0.0, 0.5, 0.3576], ["Ga", 0.1667, 0.8333, 0.3576], ["Ga", 0.0, 0.0, 0.3576], ["Ga", 0.1667, 0.3333, 0.3576], ["Ga", 0.3333, 0.6667, 0.3576], ["Ga", 0.3333, 0.1667, 0.3576], ["Ga", 0.5, 0.5, 0.3576], ["Ga", 0.6667, 0.8333, 0.3576], ["Ga", 0.5, 0.0, 0.3576], ["Ga", 0.6667, 0.3333, 0.3576], ["Ga", 0.8333, 0.6667, 0.3576], ["Ga", 0.8333, 0.1667, 0.3576], ["N", 0.1667, 0.6667, 0.3446], ["N", 0.3333, 1.0, 0.3446], ["N", 0.1667, 0.1667, 0.3446], ["N", 0.3333, 0.5, 0.3446], ["N", 0.5, 0.8333, 0.3446], ["N", 0.5, 0.3333, 0.3446], ["N", 0.6667, 0.6667, 0.3446], ["N", 0.8333, 1.0, 0.3446], ["N", 0.6667, 0.1667, 0.3446], ["N", 0.8333, 0.5, 0.3446], ["N", 0.0, 0.8333, 0.3446], ["N", 1.0, 0.3333, 0.3446], ["H", 0.3333, 1.0, 0.324], ["H", 0.1667, 0.1667, 0.324], ["H", 0.3333, 0.5, 0.324], ["H", 0.5, 0.8333, 0.324], ["H", 0.6667, 0.6667, 0.324], ["H", 0.6667, 0.1667, 0.324], ["H", 0.8333, 0.5, 0.324], ["H", 0.0, 0.8333, 0.324], ["H", 1.0, 0.3333, 0.324], ["Ga", 0.0032, 0.5044, 0.0017], ["Ga", 0.1682, 0.8314, 0.9996], ["Ga", 0.005, 0.9931, 0.0003], ["Ga", 0.1484, 0.318, 0.9986], ["Ga", 0.3354, 0.6646, 0.9985], ["Ga", 0.3304, 0.1694, 0.9985], ["Ga", 0.4986, 0.4994, 0.9975], ["Ga", 0.6747, 0.8354, 0.9983], ["Ga", 0.4981, 0.9996, 0.999], ["Ga", 0.6719, 0.335, 0.9969], ["Ga", 0.8303, 0.6644, 0.0006], ["Ga", 0.8333, 0.1634, 0.0073], ["N", 0.1732, 0.6691, 0.0136], ["N", 0.3331, 0.0023, 0.0121], ["N", 0.1643, 0.164, 0.0134], ["N", 0.3251, 0.49, 0.0106], ["N", 0.5043, 0.8343, 0.0117], ["N", 0.504, 0.3341, 0.011], ["N", 0.6628, 0.6653, 0.0126], ["N", 0.8395, 0.9994, 0.0136], ["N", 0.6661, 0.1665, 0.0123], ["N", 0.8324, 0.4981, 0.013], ["N", 0.0002, 0.8263, 0.014], ["N", 0.9968, 0.3332, 0.0144], ["Ga", 0.1686, 0.6681, 0.0525], ["Ga", 0.3326, 0.0004, 0.0518], ["Ga", 0.1668, 0.1666, 0.0524], ["Ga", 0.3323, 0.4985, 0.0511], ["Ga", 0.5005, 0.8332, 0.0515], ["Ga", 0.5007, 0.3338, 0.0511], ["Ga", 0.6656, 0.6661, 0.052], ["Ga", 0.8341, 0.9976, 0.0532], ["Ga", 0.6644, 0.1672, 0.0527], ["Ga", 0.8326, 0.4996, 0.0522], ["Ga", 0.0003, 0.8319, 0.0527], ["Ga", 0.0019, 0.3352, 0.0536], ["N", 0.0, 0.5, 0.0655], ["N", 0.1667, 0.8333, 0.0655], ["N", 0.0, 0.0, 0.0655], ["N", 0.1667, 0.3333, 0.0655], ["N", 0.3333, 0.6667, 0.0655], ["N", 0.3333, 0.1667, 0.0655], ["N", 0.5, 0.5, 0.0655], ["N", 0.6667, 0.8333, 0.0655], ["N", 0.5, 0.0, 0.0655], ["N", 0.6667, 0.3333, 0.0655], ["N", 0.8333, 0.6667, 0.0655], ["N", 0.8333, 0.1667, 0.0655], ["Ga", 0.0, 0.5, 0.1051], ["Ga", 0.1667, 0.8333, 0.1051], ["Ga", 0.0, 0.0, 0.1051], ["Ga", 0.1667, 0.3333, 0.1051], ["Ga", 0.3333, 0.6667, 0.1051], ["Ga", 0.3333, 0.1667, 0.1051], ["Ga", 0.5, 0.5, 0.1051], ["Ga", 0.6667, 0.8333, 0.1051], ["Ga", 0.5, 0.0, 0.1051], ["Ga", 0.6667, 0.3333, 0.1051], ["Ga", 0.8333, 0.6667, 0.1051], ["Ga", 0.8333, 0.1667, 0.1051], ["N", 0.1667, 0.6667, 0.1181], ["N", 0.3333, 1.0, 0.1181], ["N", 0.1667, 0.1667, 0.1181], ["N", 0.3333, 0.5, 0.1181], ["N", 0.5, 0.8333, 0.1181], ["N", 0.5, 0.3333, 0.1181], ["N", 0.6667, 0.6667, 0.1181], ["N", 0.8333, 1.0, 0.1181], ["N", 0.6667, 0.1667, 0.1181], ["N", 0.8333, 0.5, 0.1181], ["N", 0.0, 0.8333, 0.1181], ["N", 1.0, 0.3333, 0.1181], ["Ga", 0.1667, 0.6667, 0.1577], ["Ga", 0.3333, 1.0, 0.1577], ["Ga", 0.1667, 0.1667, 0.1577], ["Ga", 0.3333, 0.5, 0.1577], ["Ga", 0.5, 0.8333, 0.1577], ["Ga", 0.5, 0.3333, 0.1577], ["Ga", 0.6667, 0.6667, 0.1577], ["Ga", 0.8333, 1.0, 0.1577], ["Ga", 0.6667, 0.1667, 0.1577], ["Ga", 0.8333, 0.5, 0.1577], ["Ga", 0.0, 0.8333, 0.1577], ["Ga", 1.0, 0.3333, 0.1577], ["N", 0.0, 0.5, 0.1706], ["N", 0.1667, 0.8333, 0.1706], ["N", 0.0, 0.0, 0.1706], ["N", 0.1667, 0.3333, 0.1706], ["N", 0.3333, 0.6667, 0.1706], ["N", 0.3333, 0.1667, 0.1706], ["N", 0.5, 0.5, 0.1706], ["N", 0.6667, 0.8333, 0.1706], ["N", 0.5, 0.0, 0.1706], ["N", 0.6667, 0.3333, 0.1706], ["N", 0.8333, 0.6667, 0.1706], ["N", 0.8333, 0.1667, 0.1706], ["Ga", 0.0, 0.5, 0.2102], ["Ga", 0.1667, 0.8333, 0.2102], ["Ga", 0.0, 0.0, 0.2102], ["Ga", 0.1667, 0.3333, 0.2102], ["Ga", 0.3333, 0.6667, 0.2102], ["Ga", 0.3333, 0.1667, 0.2102], ["Ga", 0.5, 0.5, 0.2102], ["Ga", 0.6667, 0.8333, 0.2102], ["Ga", 0.5, 0.0, 0.2102], ["Ga", 0.6667, 0.3333, 0.2102], ["Ga", 0.8333, 0.6667, 0.2102], ["Ga", 0.8333, 0.1667, 0.2102], ["N", 0.1667, 0.6667, 0.2232], ["N", 0.3333, 1.0, 0.2232], ["N", 0.1667, 0.1667, 0.2232], ["N", 0.3333, 0.5, 0.2232], ["N", 0.5, 0.8333, 0.2232], ["N", 0.5, 0.3333, 0.2232], ["N", 0.6667, 0.6667, 0.2232], ["N", 0.8333, 1.0, 0.2232], ["N", 0.6667, 0.1667, 0.2232], ["N", 0.8333, 0.5, 0.2232], ["N", 0.0, 0.8333, 0.2232], ["N", 1.0, 0.3333, 0.2232], ["H", 0.3333, 1.0, 0.2438], ["H", 0.1667, 0.1667, 0.2438], ["H", 0.3333, 0.5, 0.2438], ["H", 0.5, 0.8333, 0.2438], ["H", 0.6667, 0.6667, 0.2438], ["H", 0.6667, 0.1667, 0.2438], ["H", 0.8333, 0.5, 0.2438], ["H", 0.0, 0.8333, 0.2438], ["H", 1.0, 0.3333, 0.2438], ["Nd", 0.9951, 0.7529, 0.6416], ["O", 0.124, 0.2086, 0.904], ["O", 0.7166, 0.8763, 0.9626], ["O", 0.9983, 0.8877, 0.906], ["O", 0.6383, 0.8896, 0.837], ["O", 0.311, 0.183, 0.962], ["O", 0.9387, 0.1276, 0.8588], ["Nd", 0.43, 0.9596, 0.7494], ["Nd", 0.1763, 0.5246, 0.6314], ["Nd", 0.7909, 0.579, 0.6976], ["Nd", 0.3008, 0.5928, 0.7575], ["O", 0.8621, 0.3323, 0.8881], ["Sc", 0.6782, 0.0103, 0.6278], ["O", 0.3277, 0.2193, 0.8482], ["O", 0.7396, 0.1651, 0.6602], ["O", 0.3385, 0.5392, 0.8567], ["O", 0.3854, 0.6435, 0.6058], ["Sc", 0.9934, 0.7863, 0.9437], ["O", 0.0744, 0.3088, 0.6588], ["Nd", 0.8868, 0.3804, 0.7581], ["Sc", 0.5784, 0.8387, 0.7975], ["O", 0.1063, 0.4055, 0.729], ["O", 0.7889, 0.7075, 0.6625], ["O", 0.367, 0.0889, 0.7215], ["Nd", 0.5911, 0.5225, 0.7725], ["O", 0.547, 0.5288, 0.8179], ["O", 0.6877, 0.553, 0.8824], ["Nd", 0.282, 0.3555, 0.9367], ["O", 0.821, 0.6751, 0.6074], ["O", 0.074, 0.2561, 0.9629], ["O", 0.1192, 0.6361, 0.8632], ["O", 0.6675, 0.3607, 0.7748], ["O", 0.6216, 0.3116, 0.6052], ["O", 0.1683, 0.8187, 0.962], ["O", 0.0309, 0.7527, 0.6982], ["O", 0.3493, 0.6756, 0.9614], ["O", 0.6998, 0.3416, 0.9592], ["Nd", 0.943, 0.0519, 0.934], ["Nd", 0.1156, 0.2129, 0.7534], ["Nd", 0.9203, 0.2289, 0.6936], ["O", 0.2846, 0.6439, 0.6707], ["O", 0.8204, 0.6595, 0.9637], ["Nd", 0.5382, 0.1724, 0.804], ["O", 0.4978, 0.5029, 0.9599], ["Nd", 0.1353, 0.9824, 0.7043], ["O", 0.857, 0.1568, 0.6073], ["O", 0.6157, 0.0288, 0.7182], ["O", 0.3039, 0.8189, 0.9172], ["O", 0.9819, 0.0811, 0.7119], ["Nd", 0.3022, 0.3766, 0.8204], ["Nd", 0.8851, 0.1112, 0.8122], ["O", 0.4276, 0.002, 0.6684], ["Nd", 0.3566, 0.8144, 0.8759], ["Nd", 0.1501, 0.5984, 0.8183], ["O", 0.7336, 0.6587, 0.7367], ["Nd", 0.0835, 0.3853, 0.8756], ["O", 0.3116, 0.755, 0.7258], ["O", 0.6491, 0.2091, 0.8428], ["O", 0.4561, 0.2985, 0.9143], ["O", 0.4762, 0.0614, 0.8879], ["Nd", 0.3726, 0.0603, 0.9334], ["O", 0.0302, 0.8562, 0.8427], ["O", 0.9841, 0.5527, 0.6596], ["Nd", 0.9393, 0.675, 0.8785], ["O", 0.6273, 0.8545, 0.6547], ["Nd", 0.8882, 0.345, 0.9344], ["O", 0.7639, 0.0925, 0.9223], ["Nd", 0.5732, 0.189, 0.6946], ["O", 0.9871, 0.4976, 0.6058], ["O", 0.5507, 0.8159, 0.8914], ["O", 0.1507, 0.4762, 0.9182], ["Sc", 0.1776, 0.644, 0.9406], ["O", 0.343, 0.4068, 0.7702], ["Nd", 0.0937, 0.9352, 0.796], ["O", 0.1311, 0.998, 0.6546], ["O", 0.1769, 0.8341, 0.608], ["O", 0.045, 0.9666, 0.7521], ["O", 0.2672, 0.1554, 0.6042], ["O", 0.0116, 0.9549, 0.9647], ["Nd", 0.7925, 0.8902, 0.7445], ["O", 0.5998, 0.0243, 0.7864], ["Nd", 0.0998, 0.0584, 0.8682], ["Nd", 0.6319, 0.6826, 0.6306], ["O", 0.3651, 0.6843, 0.8013], ["O", 0.9141, 0.1937, 0.7674], ["O", 0.3191, 0.9997, 0.7886], ["O", 0.7942, 0.8945, 0.7899], ["O", 0.5014, 0.0159, 0.9619], ["Nd", 0.7909, 0.3669, 0.6358], ["O", 0.1073, 0.1427, 0.8018], ["O", 0.8482, 0.3937, 0.713], ["O", 0.5187, 0.0004, 0.6063], ["O", 0.6497, 0.3884, 0.6702], ["O", 0.7078, 0.8692, 0.6038], ["Nd", 0.5755, 0.6693, 0.8579], ["O", 0.1724, 0.349, 0.6039], ["O", 0.0292, 0.5051, 0.9659], ["O", 0.5462, 0.7545, 0.7582], ["Nd", 0.5311, 0.2902, 0.8719], ["Nd", 0.5447, 0.8628, 0.9376], ["Nd", 0.7117, 0.0895, 0.8758], ["O", 0.0801, 0.374, 0.8233], ["Nd", 0.6613, 0.4944, 0.9342], ["O", 0.0774, 0.5737, 0.7743], ["Nd", 0.1122, 0.5936, 0.7003], ["Nd", 0.3487, 0.0354, 0.6279], ["O", 0.9586, 0.6122, 0.9211], ["Nd", 0.4738, 0.842, 0.6857], ["Nd", 0.0728, 0.157, 0.6286]]}, "definitions": "The barrier for holes is the channel's valence edge less the insulator's, and that for electrons is the insulator's conduction edge less the channel's. By our own rule, the glass's valence edge passes over one filled level for every 20 anions, which in oxides usually puts it 0.2 to 0.7 eV under the highest, and with nitrogen can put it further. Its conduction edge passes over up to as many empty levels that are spread over fewer than ten atoms.", "run_times": ["r²SCAN and HSE06 on the channel's crystal in our DFT code (4 atoms): 11 s on 16 vCPUs (Intel Xeon).", "melt, quench and vibrations of the glass with PET-MAD, 6 runs (95 atoms): 1,651 to 2,562 s each on 4 vCPUs (AMD EPYC).", "r²SCAN relaxation of the glass in our DFT code, 6 runs (95 atoms): 391 to 532 s each on 16 vCPUs (AMD EPYC, Intel Xeon).", "levels of the glass in our DFT code, once with HSE06 and twice with dielectric-dependent PBE0, 6 runs (95 atoms): 216 to 703 s each on 16 vCPUs (AMD EPYC, Intel Xeon).", "melt and quench of the insulator on the channel with PET-MAD, 10 runs (277 atoms): 896 to 1,455 s each on 16 vCPUs (AMD EPYC, Intel Xeon).", "r²SCAN relaxation of the stack in our DFT code, 10 runs (367 atoms): 586 to 1,243 s each on 16 vCPUs (AMD EPYC, Intel Xeon)."]}